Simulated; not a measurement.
{"formula": "Rb2Li2PuSe4", "space_group": "C2/m", "property": "Bader charges", "method": {"name": "r²SCAN+rVV10, with Bader's analysis of the density", "program": "our DFT code", "known_error": "In our tests on over 100 crystals, our DFT code's and VASP's mean charges of an element differed by 0.01 e in the median, and by about 0.3 e at most, in perchlorates, where our DFT code's match a calculation with all the electrons."}, "notes": ["Sites are numbered by element in the order of the structure's list, and are given only where an element's atoms differ by 0.05 e or more.", "A Bader charge is not an oxidation state: in a salt it's usually smaller, and in an alloy it also counts how the atoms share the space.", "Our own script averages the atoms' charges, and gives any maximum of the density on a bond between two like atoms of a non-metal or metalloid to those atoms.", "The values leave out spin–orbit coupling.", "The remaining notes are on the crystal's structure and ground state.", "A partly filled 5f shell has several states in r²SCAN, and a calculation can end in one that is up to 0.1 eV per atom above the lowest, with another gap and another ranking of the magnetic orders.", "r²SCAN puts the filled 5f levels of plutonium too high and the empty ones too low, so the real gap may be much wider than r²SCAN's.", "With spin–orbit coupling a gap in r²SCAN+rVV10 is usually too narrow, so it needn't be nearer the real one than the gap without.", "r²SCAN+rVV10 can choose the wrong magnetic order, or give one to a crystal that really has none."], "caution": "The crystal's structure or ground state is in some doubt; see the notes after the results.", "structure": {"cell": {"a": 15.385, "b": 4.262, "c": 7.874, "beta": 109.5}, "sites": [["Rb", "4i", 0.1379, 0, 0.5624], ["Li", "4i", 0.3175, 0, 0.0089], ["Pu", "2a", 0, 0, 0], ["Se", "4i", 0.1937, 0, 0.1678], ["Se", "4i", 0.4833, 0, 0.229]], "relaxed_in": "r²SCAN+rVV10", "starting_structure": "a calculated one from the Alexandria database"}, "values": {"mean_charges_e": {"Rb": 0.8, "Li": 0.87, "Pu": 1.83, "Se": -1.29}, "charges_of_unlike_sites_e": {"Se1": -1.39, "Se2": -1.19}, "mean_basin_volumes_Å3": {"Rb": 28.5, "Li": 3.6, "Pu": 20.2, "Se": 39.7}}, "ground_state": {"method": "r²SCAN+rVV10", "program": "our DFT code", "energy_above_hull_meV_per_atom": 0, "magnetic_order": "antiferromagnetic", "kind_of_order_is_decided_in_this_method": false}, "notes_on_the_results": {"notes": ["The remaining notes are on the crystal's structure and ground state.", "The ground state's moments on plutonium are the spins alone, without the orbital moments that spin–orbit coupling brings. The real moments on plutonium, and their order, may be quite different, or they may vanish.", "The magnetic order is undecided, since the lowest states are too close to rank with confidence.", "The magnetic order is in doubt, since the runs that ranked the orders may have filled the orbitals differently."]}, "run_times": {"this_property": ["Our DFT code, r²SCAN+rVV10 single point with Bader charges (18 atoms, 108 k-points, spin-polarised): 2.8 min on 16 vCPUs (Intel Xeon)."]}}